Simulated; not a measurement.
{"formula": "ZnSnAsP", "space_group": "I2_12_12_1", "property": "point defect", "of": {"defect": "As on P's site"}, "method": {"name": "HSE06 supercell at one k-point, with the atoms held where r²SCAN left them after a search in PBEsol, and corrected for its size", "program": "VASP 6.6.1, with our DFT code for the band gap and the permittivities, and pydefect 0.10.1 for the correction", "known_error": "This sort of defect wasn't checked systematically, but donors' levels deeper than 0.1 eV were 0.3 eV from measured ones on average, and anion vacancies' 0.5 eV."}, "notes": ["Charges from +2 to −2 were calculated, in a supercell of 48 atoms whose images lie 10.8 Å apart. There, at one mean-value k-point, away from Γ, VASP relaxed 17 defect structures with PBEsol, and then, with r²SCAN, the best at each charge that the defect held. A relaxation stops, often at its first step in the second functional, once it is predicted to gain under 4 meV more in the first or 8 meV in the second, and that gain is counted. One that runs out of steps may have up to 50 meV left. The size correction (after Kumagai and Oba) uses a static permittivity of 14.1 to 14.3 by axis.", "An electron that might trap itself beside it wasn't sought. Only the nearest neighbours are listed, so longer bonds may be left out."], "structure": {"cell": {"a": 5.737, "b": 5.766, "c": 11.557}, "sites": [["Zn", "4c", 0, 0.25, 0.1164], ["Sn", "4c", 0, 0.25, 0.6236], ["As", "4a", 0.779, 0, 0.25], ["P", "4b", 0.25, 0.0169, 0]], "relaxed_in": "r²SCAN", "starting_structure": "a calculated one, made by putting other elements into a structure from the Materials Project or the Crystallography Open Database and relaxing it with the learned potential PET-OMat"}, "values": {"host_band_gap_eV": 1.14, "stable_charges": [0], "transition_levels": []}, "ground_state": {"method": "r²SCAN", "program": "our DFT code", "energy_above_hull_meV_per_atom": 5, "magnetic_order": "none"}, "notes_on_the_results": {"notes": ["VASP then ran HSE06 on one of the defect's structures and on the perfect cell, with the atoms held. Those are the states that were stable in r²SCAN or might become so, and the hybrid hasn't tested any other charge. The valence-band top is the perfect cell's highest level, moved by r²SCAN's step from its k-point to the true top, and the gap of 1.1 eV is HSE06's by our DFT code. These values leave out spin–orbit coupling, which narrows the ground state's gap by 0.06 eV.", "The defect is neutral at every Fermi level, with no level found in the gap. No positive state was found to be stable in the gap. No negative state was found to be stable in the gap.", "Counting from the valence-band top, the study from r²SCAN's energies, in the same gap, has no level in the gap.", "At a charge of 0, it has 2 Zn at 2.46 Å and 2 Sn at 2.61 Å, where P had 2 Zn at 2.38 Å and 2 Sn at 2.54 Å.", "The remaining notes are on the crystal's structure and ground state.", "At its size, the gap in r²SCAN is typically 20 to 40% too narrow, by our tests, and can be under half the real one."]}, "run_times": {"this_property": ["Our DFT code, r²SCAN single point (8 atoms, 48 k-points): 7 s on 4 vCPUs (AMD EPYC).", "Our DFT code, HSE06 single point with band energies (8 atoms, 75 k-points, bands at 1 k-point): 56 s on 16 vCPUs (AMD EPYC).", "Our DFT code, r²SCAN single point with band energies (8 atoms, 5×5×5 k-mesh, bands at 4 k-points): 12 s on 4 vCPUs (AMD EPYC).", "Our DFT code, r²SCAN DFPT Γ-point phonons, permittivity and Born charges with their ground state (8 atoms, 200 k-points, further k-points of its own for the field's response): 6.9 min on 16 vCPUs (AMD EPYC).", "pydefect, finite-size charge corrections, 14 runs: 2 to 8 s each on 4 vCPUs, summing to 63 s.", "Its runs, timed or not, include those on the perfect crystal, and the semilocal search for the defect's structures."]}}